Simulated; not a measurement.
{"formula": "Ti4Ni3Pt2", "space_group": "C2/m", "property": "electric field gradients and quadrupole couplings", "method": {"name": "r²SCAN", "program": "our DFT code", "known_error": "These runs use our DFT code's usual PAW data, as the ground state did."}, "notes": ["The gradients are for atoms at rest. Vzz is the tensor's principal value of largest size. A coupling is the size of eQVzz/h, for the isotope's tabulated quadrupole moment Q (Stone, IAEA, INDC(NDS)-0833, 2021). A site's number counts its element's sites in the structure's order.", "Spin–orbit coupling is left out, which can move the gradients at and beside Pt. In our tests it moved some heavy elements' by next to nothing, and Bi's in Bi₂Se₃ by over half.", "We haven't compared a gradient at Pt with measurement, so the known error doesn't cover it.", "The gradients are those of the magnetic state, whose order, uneven filling of the orbitals or slight distortion can give a site a gradient or an asymmetry that the structure's symmetry forbids. Where it makes a site's atoms differ, the largest is given. An NQR line leaves out the hyperfine field of that order, which would split it.", "The remaining notes are on the crystal's structure and ground state.", "r²SCAN can give a metal moments that are too large, or that the real one lacks, and can choose the wrong order."], "caution": "Some of these results are doubtful; see the notes after them.", "values": {"sites": {"Ti1": {"Vzz_1e21_V_per_m2": 1.73, "asymmetry": 0.04, "isotope": "49Ti", "quadrupole_coupling_size_MHz": 10.4, "highest_NQR_line_MHz": 2.22}, "Ti2": {"Vzz_1e21_V_per_m2": 0.99, "asymmetry": 0.93, "isotope": "49Ti", "quadrupole_coupling_size_MHz": 5.89, "highest_NQR_line_MHz": 1.14}, "Ni1": {"Vzz_1e21_V_per_m2": -1.82, "asymmetry": 0.49, "isotope": "61Ni", "quadrupole_coupling_size_MHz": 7.13, "highest_NQR_line_MHz": 3.7}, "Ni2": {"Vzz_1e21_V_per_m2": -1.56, "asymmetry": 0.41, "isotope": "61Ni", "quadrupole_coupling_size_MHz": 6.13, "highest_NQR_line_MHz": 3.15}, "Pt": {"Vzz_1e21_V_per_m2": -8.26, "asymmetry": 0.05, "Vzz_axis": "at 76° to its shortest bond (to Ti)"}}}, "structure": {"cell": {"a": 8.407, "b": 3.805, "c": 8.186, "beta": 107.6}, "sites": [["Ti", "4i", 0.0266, 0, 0.3442], ["Ti", "4i", 0.3382, 0, 0.1087], ["Ni", "2a", 0, 0, 0], ["Ni", "4i", 0.342, 0, 0.4469], ["Pt", "4i", 0.3221, 0, 0.7744]], "relaxed_in": "r²SCAN", "starting_structure": "a calculated one from the Alexandria database"}, "ground_state": {"method": "r²SCAN", "program": "our DFT code", "energy_above_hull_meV_per_atom": 95, "magnetic_order": "antiferromagnetic"}, "notes_on_the_results": {"notes": ["By Löwdin's projections in our DFT code, Pt's d orbitals hold 8.92 electrons, and dxy + dx²−y² − (dxz + dyz)/2 − dz² is −0.01, with z along the axis of Vzz. These counts move charge from anions to cations, so they compare only between sites with like neighbours, and to about 0.03 electron. A positive imbalance makes Vzz more positive, but uneven p orbitals, which aren't counted, often outweigh it.", "The gradient at Pt is what is left of large parts that cancel.", "The gradient at Ni1 and Ni2 is less sure than the known error says. In our repeats of gradients over 0.3 × 10²¹ V/m² that passed our other checks, our DFT code's and VASP's sizes differed by over a quarter at 17 of 48 sites of Ni, against 4% of the sites of most other elements.", "At Ti1, Ti2, Ni1 and Ni2, a coarser mesh of k-points may change the gradient by up to a quarter, or by 0.04 × 10²¹ V/m² where it is small.", "Where the asymmetry is near 1, Vzz's sign and axis say little."]}, "run_times": {"this_property": ["Our DFT code, r²SCAN single point with electric field gradients (18 atoms, 864 k-points, spin-polarised): 11 min on 16 vCPUs (Intel Xeon).", "Our DFT code, r²SCAN single point with electric field gradients on a coarser k-mesh as a check (18 atoms, 400 k-points, spin-polarised): 3.1 min on 16 vCPUs (Intel Xeon).", "Our DFT code, r²SCAN single point (18 atoms, 392 k-points, spin-polarised): 2.2 min on 16 vCPUs (AMD EPYC).", "Together these used 4.3 vCPU-hours."]}}